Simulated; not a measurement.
{"formula": "La5Zn2Sn", "space_group": "I4/mcm", "property": "surface energy and work function", "of": {"face": "(1 0 0)", "termination": "2 La, with Zn at 0.17 Å beneath it as cut"}, "method": {"name": "r²SCAN on a slab", "program": "dft", "known_error": "In our r²SCAN tests on four faces of Fe and Ni, work functions were 0.25 to 1.0 eV too low, and Fe's mean surface energy matched measurement; other magnets' are untested."}, "notes": ["Those differ slightly, which adds to the error of any difference between the runs, and can by itself fail a check.", "The slab was started in the crystal's magnetic order, and no other was tried at the face.", "The surface stress is rough: in our test on one face of a metal, it went from 0.8 to 1.9 N/m with the mesh and the thickness.", "The cut breaks 10.4 La–La (3.59 to 3.79 Å), 10.4 La–Zn (3.16 to 3.35 Å) and 7.0 La–Sn (3.54 Å) bonds per nm², for the two new faces together.", "The slab is bare and stoichiometric. A learned potential (PET-OMat) chose its cut and starting positions, from which r²SCAN relaxed it. A reconstruction may have been missed, and no other thickness was tried.", "The values leave out spin–orbit coupling.", "The remaining notes are on the crystal's structure and ground state.", "r²SCAN can give a metal moments that are too large, or that the real one lacks, and can choose the wrong order."], "caution": "The crystal's structure or ground state is in some doubt; see the notes after the results.", "structure": {"cell": {"a": 8.634, "c": 13.303}, "sites": [["La", "4c", 0, 0, 0], ["La", "16l", 0.1572, 0.6572, 0.3548], ["Zn", "8h", 0.1377, 0.6377, 0], ["Sn", "4a", 0, 0, 0.25]], "relaxed_in": "r²SCAN", "starting_structure": "a measured one from the Crystallography Open Database", "slab": {"atoms": 48, "thickness_A": 13.0, "surface_cell": {"a": 8.63, "b": 13.3, "gamma": 90.0}}}, "values": {"surface_energy_J_per_m2": 0.79, "work_function_eV": 2.79, "tensile_surface_stress_averaged_over_directions_N_per_m": 0.6, "outer_atoms_move_out_from_slab_middle_A": {"La": -0.23}}, "ground_state": {"method": "r²SCAN", "program": "dft", "energy_above_hull_meV_per_atom": 11, "magnetic_order": "ferromagnetic"}, "notes_on_the_results": {"notes": ["The remaining notes are on the crystal's structure and ground state.", "Its cell's c ends 7% shorter than in the measured structure from which it began, which is beyond the usual error."]}, "run_times": {"this_property": ["The learned potential PET-OMat, first guess at the structure, which DFT may not use (16 atoms): 8 s on 4 vCPUs (Intel Xeon).", "The learned potential PET-OMat, screening and relaxations of candidate slabs, 4 runs (at most 96 atoms): from 58 s (1 face) to 3.8 min (13 faces) on 16 vCPUs, summing to 8.7 min.", "r²SCAN relaxation in a fixed cell, 3 runs (spin-polarised, cell with vacuum): from 2.6 min (32 atoms, 25 k-points, 5 steps) to 9.1 min (48 atoms, 15 k-points, 4 steps) on 16 vCPUs, summing to 19 min.", "r²SCAN relaxation in a fixed cell, 2 runs (64 atoms, 15 k-points, spin-polarised, cell with vacuum, 7 steps): 19 to 22 min each on 32 vCPUs (AMD EPYC).", "r²SCAN single point, 3 runs (spin-polarised): from 2.8 min (32 atoms, 49 k-points, cell with vacuum) to 11 min (48 atoms, 35 k-points, cell with vacuum) on 16 vCPUs (AMD EPYC), summing to 19 min.", "r²SCAN single point, 2 runs (spin-polarised): 7.4 min (32 atoms, 252 k-points) and 13 min (64 atoms, 28 k-points, cell with vacuum) on 32 vCPUs (AMD EPYC).", "r²SCAN single point, 2 runs (16 atoms, 560 k-points, spin-polarised): 47 to 56 min each on 16 vCPUs (AMD EPYC).", "r²SCAN relaxation in a fixed cell, 2 runs (64 atoms, spin-polarised, cell with vacuum): 20 min (15 k-points, 6 steps) and 27 min (12 k-points, 7 steps) on 16 vCPUs (AMD EPYC).", "r²SCAN single point, 4 runs (spin-polarised): from 8.8 min (32 atoms, 216 k-points) to 23 min (64 atoms, 24 k-points, cell with vacuum) on 16 vCPUs (AMD EPYC), summing to 60 min.", "Together these used 101 vCPU-hours.", "These runs were for 5 cuts of its faces together."]}}